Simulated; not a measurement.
{"formula": "BaGa3Sn", "space_group": "I4mm", "property": "plasma frequency and Fermi velocity", "method": {"name": "r²SCAN", "program": "The DFT code and BoltzTraP2 26.3.1", "known_error": "In our tests on 28 metals, its plasma frequencies missed the measured ones by 13% in the median and were mostly too high, most of all in the magnets Fe and FeSn, at 1.7 and 2.6 times the measured."}, "notes": ["BoltzTraP2 interpolated the bands from 380 irreducible k-points. The sums over the Fermi surface are at 300 K, without spin–orbit coupling. The plasma frequency is Drude's, unscreened. All electrons are taken to have one mean free path λ, which isn't calculated. Correlations that make electrons heavier are left out.", "The remaining notes are on the crystal's structure and ground state.", "r²SCAN puts grey tin, the reference for Sn, about 0.1 eV per atom too far below white tin, the metal (against the real difference in Mehl et al., arXiv:2010.07168). So a metal's formation energy can be about 0.1 eV too high for each Sn atom, as our fit to measured intermetallics also finds, with a wide scatter. That changes its energy above the hull only where elemental Sn is a competing phase."], "structure": {"cell": {"a": 4.837, "c": 10.661}, "sites": [["Ba", "2a", 0, 0, 0], ["Ga", "2a", 0, 0, 0.3638], ["Ga", "4b", 0, 0.5, 0.2594], ["Sn", "2a", 0, 0, 0.6224]], "relaxed_in": "r²SCAN", "starting_structure": "a calculated one from the Materials Project"}, "values": {"plasma_frequency_eV": 4.78, "rms_fermi_velocity_1e5_m_per_s": 9.72, "resistivity_times_mean_free_path_1e-16_ohm_m2": 23.0, "lowest_plasma_frequency_eV": 1.92, "highest_plasma_frequency_eV": 5.7, "resistivity_times_mean_free_path_along_best_axis_1e-16_ohm_m2": 16.7, "resistivity_times_mean_free_path_along_worst_axis_1e-16_ohm_m2": 90.2}, "ground_state": {"method": "r²SCAN", "program": "dft", "energy_above_hull_meV_per_atom": 18, "magnetic_order": "none"}, "notes_on_the_results": {"notes": ["The plasma frequency is 5.70 eV in the ab plane and 1.92 along c, with a root mean square of 4.78. On their own k-mesh, these sums have 0.23 states per eV and atom at the Fermi level.", "The resistivity times λ is 16.7 × 10⁻¹⁶ Ω m² in the ab plane and 90.2 along c, with a harmonic mean of 23.0."]}, "run_times": {"this_property": ["r²SCAN single point with band energies, 4 runs (5 atoms, 400 k-points): from 13 s (bands at 66 k-points) to 40 s (bands at 320 k-points) on 4 vCPUs (AMD EPYC), summing to 1.8 min.", "r²SCAN single point with band energies (5 atoms, 400 k-points, bands at 380 k-points): 10 s on 16 vCPUs (AMD EPYC).", "BoltzTraP2, band interpolation and Boltzmann transport, 3 runs (5 atoms, 4 bands): from 8 s (66 irreducible k-points) to 9 s (380 irreducible k-points) on 4 vCPUs (Intel Xeon), summing to 25 s.", "Together these used 11 vCPU-minutes."]}}